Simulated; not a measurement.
{"formula": "Fr2CuMoCl6", "space_group": "Fm-3m", "property": "magnetic ground state among collinear orders", "method": {"name": "r²SCAN+U+rVV10 (U = 2.7 eV on Mo)", "program": "dft", "known_error": "On oxides and halides with a U in our tests, it told rightly whether a magnet has a net moment or is an antiferromagnet in 158 of 184, missed measured ordered moments by 0.3 μB on average, and gave an order to 10 of 11 that really have none."}, "notes": ["The moments are spins alone, and a site's is that within a sphere whose radius is about 0.4 of its atom's shortest bond. That holds only a third to three quarters of a 4d or 5d ion's spin.", "The values with spin–orbit coupling rest on a further run, with no atom moved and the spins started along c. All the others leave it out.", "Nearly all the compounds of Fr from which the hull is built are copies of like elements' compounds, so a missing competing phase is likelier than usual.", "r²SCAN binds monovalent Cu in halides too weakly against divalent Cu and the metal, by 0.3 to 0.5 eV for each Cu atom in our tests against measurement. So it makes the real CuCl, CuBr and CuI unstable, and halides with less Cu too stable."], "caution": "Some of these results are doubtful; see the notes after them.", "values": {"magnetic_order": "antiferromagnetic", "kind_of_order_is_decided_in_this_method": true, "net_moment_μB_per_formula_unit": 0.0, "site_moments_μB": {"Mo": [2.23, -2.23]}, "with_spin_orbit": {"sizes_of_spin_moments_μB": {"Mo": 2.23}}, "without_it_on_the_same_k_points": {"sizes_of_spin_moments_μB": {"Mo": 2.23}}, "list_of_orders": [{"order": "the ground state's order (spins opposed in 2/3 of the Mo–Mo pairs at 7.16 Å)", "energy_meV_per_magnetic_atom": -3.7}, {"order": "spins opposed in half of the Mo–Mo pairs at 7.16 Å", "energy_meV_per_magnetic_atom": -3.0}, {"order": "parallel spins", "energy_meV_per_magnetic_atom": 0}, {"order": "no moments", "energy_meV_per_magnetic_atom": 3427}]}, "structure": {"cell": {"a": 10.128}, "sites": [["Fr", "8c", 0.25, 0.25, 0.25], ["Cu", "4a", 0, 0, 0], ["Mo", "4b", 0.5, 0.5, 0.5], ["Cl", "24e", 0.2526, 0, 0]], "relaxed_in": "r²SCAN+U+rVV10 (U = 2.7 eV on Mo)", "starting_structure": "a guess, made by putting other elements into another crystal's structure, with its cell estimated from like compounds, by learned potentials and a fit to DFT's volumes"}, "ground_state": {"method": "r²SCAN+U+rVV10", "program": "dft", "energy_above_hull_meV_per_atom": 31}, "notes_on_the_results": {"notes": ["By their coarse meshes of k-points, the list's energies can be several meV off.", "Spins are opposed in 2/3 of the Mo–Mo pairs at 7.16 Å and in none at 10.13 Å. The spins form alternating (100) layers, 5.1 Å apart. With its spins parallel, the net moment is 3.00 μB per formula unit, which counts the spin outside the spheres too.", "This is the lowest state found from four collinear starts. The list's distances and energies, per Mo, are from rougher runs with fewer k-points, on the structure relaxed from parallel spins. With the full k-points, and relaxed only where that promised a gain, this state lies 4.7 meV per Mo below parallel spins. Relaxing this order promised next to no gain, so its structure is the one to which the parallel start relaxed. In the list, the state at +3427 is a metal.", "The gap in r²SCAN+U+rVV10 may be too narrow, but a U on Mo or W can also open a gap in a crystal that is really a metal."]}}